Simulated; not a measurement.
{"formula": "Ba2Sr2As2O", "space_group": "I4/mmm", "property": "Seebeck coefficient against doping and temperature", "of": {"carriers": "holes"}, "method": {"name": "Boltzmann equation at a constant relaxation time, on HSE06's bands with spin–orbit coupling, as our own script fitted them to its levels and r²SCAN's", "program": "The DFT code and BoltzTraP2 26.3.1", "known_error": "In our tests on 16 doped crystals with gaps under 1 eV in r²SCAN, it missed 66 measured coefficients by 20 μV/K in the median, and nine in ten by under 70. Our checks add no k-points between the lines that a note describes, so a value can occasionally be off by several times what they show, above all where many bands cross near an edge, as in a supercell."}, "notes": ["Each mass is that of one parabolic band with as many holes and the same conductivity or Seebeck coefficient.", "The values without an axis are for grains of all orientations side by side.", "While one sign of carrier conducts, the coefficient depends on how the relaxation time changes with energy, and not on its length. The second set of values has scattering in proportion to the density of states, which in doped crystals missed measurements by more, nearly always falling short, and sometimes had the wrong sign.", "Doping only moves the Fermi level in the static crystal's bands, which is crude at 10²¹ per cm³. Phonon drag and polarons are left out, and whether the crystal can be so doped or so heated isn't calculated."], "caution": "Some of these results are doubtful; see the notes after them.", "structure": {"cell": {"a": 4.904, "c": 17.041}, "sites": [["Ba", "4e", 0, 0, 0.1717], ["Sr", "4c", 0, 0.5, 0], ["As", "4e", 0, 0, 0.3691], ["O", "2a", 0, 0, 0]], "relaxed_in": "r²SCAN+rVV10", "starting_structure": "a calculated one, made by putting other elements into a structure from the Materials Project or the Crystallography Open Database and relaxing it with the learned potential PET-OMat"}, "values": {"net_doping_per_cm3": [1e+18, 1e+19, 1e+20, 1e+21], "seebeck_coefficient_microvolt_per_K": {"300 K": [381, 194, 68, 34], "600 K": [489, 295, 136, 74], "900 K": [569, 379, 205, 110]}, "seebeck_coefficient_with_scattering_by_density_of_states_microvolt_per_K": {"300 K": [325, 140, 20, -36], "600 K": [415, 221, 54, -43], "900 K": [471, 283, 101, -25]}, "seebeck_coefficient_by_axis_microvolt_per_K": {"a": {"300 K": [381, 194, 70, 32], "600 K": [490, 296, 137, 72], "900 K": [570, 380, 206, 108]}, "c": {"300 K": [381, 193, 50, 73], "600 K": [475, 280, 114, 110], "900 K": [553, 366, 196, 138]}}, "conductivity_over_relaxation_time_1e18_per_ohm_m_s": {"300 K": [0.083, 0.8, 6.2, 24], "600 K": [0.066, 0.64, 5.2, 23], "900 K": [0.048, 0.47, 4.0, 21]}, "conductivity_over_relaxation_time_by_axis_1e18_per_ohm_m_s": {"a": {"300 K": [0.12, 1.1, 8.7, 34], "600 K": [0.093, 0.91, 7.4, 32], "900 K": [0.068, 0.66, 5.7, 30]}, "c": {"300 K": [0.016, 0.16, 1.1, 3.3], "600 K": [0.012, 0.12, 0.87, 3.4], "900 K": [0.0083, 0.081, 0.66, 3.5]}}, "undoped_seebeck_coefficient_microvolt_per_K": {"600 K": -159, "900 K": -178}, "undoped_seebeck_coefficient_with_scattering_by_density_of_states_microvolt_per_K": {"600 K": -399, "900 K": -360}, "undoped_seebeck_coefficient_by_axis_microvolt_per_K": {"a": {"600 K": -139, "900 K": -165}, "c": {"600 K": -386, "900 K": -328}}, "undoped_conductivity_over_relaxation_time_1e18_per_ohm_m_s": {"600 K": 9.7e-05, "900 K": 0.0056}, "undoped_conductivity_over_relaxation_time_by_axis_1e18_per_ohm_m_s": {"a": {"600 K": 0.00013, "900 K": 0.0078}, "c": {"600 K": 2.4e-05, "900 K": 0.0013}}, "undoped_carriers_of_each_sign_per_cm3": {"600 K": 610000000000000.0, "900 K": 4.3e+16}, "fermi_level_below_the_valence_band_top_eV": {"300 K": [-0.05, 0.02, 0.15, 0.37], "600 K": [-0.16, -0.04, 0.12, 0.35], "900 K": [-0.32, -0.14, 0.06, 0.32]}, "conductivity_mass_in_electron_masses": {"300 K": [0.34, 0.35, 0.46, 1.2], "600 K": [0.43, 0.44, 0.54, 1.2], "900 K": [0.59, 0.6, 0.7, 1.3]}, "seebeck_mass_in_electron_masses": {"300 K": [0.42, 0.42, 0.51, 1.1], "600 K": [0.48, 0.49, 0.57, 1.3], "900 K": [0.62, 0.63, 0.72, 1.3]}, "highest_power_factor_over_relaxation_time_1e10_W_per_m_K2_s": {"300 K": 3.3, "600 K": 12, "900 K": 26}, "doping_at_that_power_factor_per_cm3": {"300 K": 2e+19, "600 K": 1e+21, "900 K": 1e+21}, "seebeck_coefficient_at_that_power_factor_microvolt_per_K": {"300 K": 137, "600 K": 74, "900 K": 110}, "with_a_coefficient_of_at_least_100_microvolt_per_K": {"highest_power_factor_over_relaxation_time_1e10_W_per_m_K2_s": {"600 K": null}, "doping_at_that_power_factor_per_cm3": {"600 K": null}, "seebeck_coefficient_at_that_power_factor_microvolt_per_K": {"600 K": null}}, "gap_of_these_bands_eV": 1.07}, "ground_state": {"method": "r²SCAN+rVV10", "program": "dft", "energy_above_hull_meV_per_atom": 0, "magnetic_order": "none"}, "notes_on_the_results": {"notes": ["The bands are r²SCAN's, corrected by a fit to HSE06's own levels at 49 k-points. Near the edges the fit misses a point that is left out of it by about 3 meV, on average.", "The bands have a gap of 1.07 eV, against a gap of 0.81 eV in r²SCAN with spin–orbit coupling.", "Within 0.3 eV of their top, the valence bands have maxima at the zone-boundary point k = (0, 0, 1) (one valley), at the zone-boundary point k = (0, 0, 1) (one valley, 0.24 eV lower) and at Γ (one valley, 0.28 eV lower). Here k is in the reciprocal axes of the conventional cell. Valleys with a barrier of under 15 meV between them count as one. Where two bands cross, the interpolation can make the crossing look like a valley.", "The sums count the calculated bands' states within 1.2 eV of the band edges, with BoltzTraP2's limit on the Fermi function's argument (fd._FD_XMAX) set to 60. For the second set, our script finds the mean squared velocity at each energy in bins of 0.005 meV, on up to eight randomly shifted k-meshes.", "BoltzTraP2 interpolated the bands from 165 k-points that symmetry leaves distinct, and misses further points near the edges by about 1 meV. The crystal's lattice planes lie up to 8.5 Å apart, so each k-point near a band edge was put on a line of 12 across the zone, at right angles to those planes. As a check, the sums were repeated with lines of half as many, and with a Fourier series that is smoother from one line to the next, each time with other random shifts. That changes the given tables of Seebeck coefficients and conductivities by 2% or less, with a coefficient's size taken as at least 86 μV/K and at most 500. Any that it changes by over 5%, or doesn't give, is null, as is an axis's coefficient wherever its conductivity is. So is any mass or power factor that rests on one, or itself changes by over 10%, or whose best doping isn't settled.", "The undoped values hang on the gap, and the coefficient above all on the assumption that electrons and holes have the same relaxation time. At 600 and 900 K they hold only for a perfect crystal, since a real one's defects can outnumber so few carriers. At 300 K so few carriers cross the gap that they aren't given.", "The highest power factor is sought among the dopings of 10¹⁷ to 10²¹ per cm³ that give the coefficient the carriers' own sign, and leave the Fermi level within 0.5 eV of the gap. At 600 and 900 K it is still rising at one of those limits. At 600 K its coefficient is under 100 μV/K in size, so the carriers' own conduction of heat would leave a poor thermoelectric.", "The remaining notes are on the crystal's structure and ground state.", "At its size, the gap in r²SCAN+rVV10 is typically 20 to 40% too narrow, by our tests, and can be under half the real one."]}, "run_times": {"this_property": ["r²SCAN single point, 2 runs (7 atoms): 5 s (75 k-points) and 7 s (243 k-points) on 4 vCPUs (AMD EPYC).", "r²SCAN single point with band energies, 2 runs (7 atoms, 75 k-points): 4 s (bands at 10 k-points) and 7 s (bands at 50 k-points) on 4 vCPUs (AMD EPYC).", "r²SCAN+SOC single point with band energies, 3 runs (7 atoms, 75 k-points): from 10 s (bands at 30 k-points) to 11 s (bands at 43 k-points) on 16 vCPUs (AMD EPYC), summing to 31 s.", "r²SCAN+SOC single point with band energies, 2 runs (7 atoms, 75 k-points): 15 s (bands at 6 k-points) and 15 s (bands at 7 k-points) on 4 vCPUs (AMD EPYC).", "Gaussian-process model of a hybrid's correction to the bands, 3 runs: 1 to 3 s each on 4 vCPUs (AMD EPYC), summing to 6 s.", "HSE06+SOC single point with band energies, 2 runs (7 atoms, 25 k-points, light settings): 47 s (bands at 19 k-points) and 65 s (bands at 24 k-points) on 16 vCPUs (AMD EPYC).", "r²SCAN+SOC single point with band energies (7 atoms, 75 k-points, bands at 92 k-points): 16 s on 16 vCPUs (Intel Xeon).", "BoltzTraP2, band interpolation and Boltzmann transport, 3 runs (7 atoms, 7 bands): from 8 s to 12 s (both of those: 165 irreducible k-points) on 4 vCPUs (AMD EPYC), summing to 31 s.", "BoltzTraP2, band interpolation and search for valleys (7 atoms, 7 bands, 79 irreducible k-points): 4 s on 4 vCPUs (AMD EPYC).", "Together these used 49 vCPU-minutes."]}}